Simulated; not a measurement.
{"formula": "Tl4AgPu3S8", "space_group": "R-3m", "property": "plasma frequency and Fermi velocity", "method": {"name": "r²SCAN+rVV10", "program": "The DFT code and BoltzTraP2 26.3.1", "known_error": "In our tests on 28 metals, its plasma frequencies missed the measured ones by 13% in the median and were mostly too high, most of all in the magnets Fe and FeSn, at 1.7 and 2.6 times the measured."}, "notes": ["BoltzTraP2 interpolated the bands from 417 irreducible k-points. The sums over the Fermi surface are at 300 K, without spin–orbit coupling. The plasma frequency is Drude's, unscreened. All electrons are taken to have one mean free path λ, which isn't calculated. Correlations that make electrons heavier are left out.", "In reality an actinide's 5f bands are much changed by spin–orbit coupling and by correlation, which are left out, so these figures are only a rough guide wherever those bands reach the Fermi level.", "These are the figures of the magnetic order that is given, and can change much with that order.", "The remaining notes are on the crystal's structure and ground state.", "A partly filled 5f shell has several states in r²SCAN, and a calculation can end in one that is up to 0.1 eV per atom above the lowest, with another gap and another ranking of the magnetic orders.", "r²SCAN puts the filled 5f levels of plutonium too high and the empty ones too low, which can close a gap, and then makes its magnetic order unreliable.", "r²SCAN+rVV10 can give a metal moments that are too large, or that the real one lacks, and can choose the wrong order."], "caution": "The crystal's structure or ground state is in some doubt; see the notes after the results.", "values": {"plasma_frequency_eV": 0.53, "rms_fermi_velocity_1e5_m_per_s": 0.7, "resistivity_times_mean_free_path_1e-16_ohm_m2": 152, "lowest_plasma_frequency_eV": 0.48, "highest_plasma_frequency_eV": 0.61, "resistivity_times_mean_free_path_along_best_axis_1e-16_ohm_m2": 139, "resistivity_times_mean_free_path_along_worst_axis_1e-16_ohm_m2": 158, "spin_polarisation_of_current_percent": 100}, "structure": {"cell": {"a": 8.002, "c": 22.145}, "sites": [["Tl", "3a", 0, 0, 0], ["Tl", "9e", 0.5, 0, 0], ["Ag", "3b", 0, 0, 0.5], ["Pu", "9d", 0.5, 0, 0.5], ["S", "6c", 0, 0, 0.2348], ["S", "18h", 0.1627, 0.8373, 0.1]], "relaxed_in": "r²SCAN+rVV10", "starting_structure": "a calculated one from the Alexandria database"}, "ground_state": {"method": "r²SCAN+rVV10", "program": "dft", "energy_above_hull_meV_per_atom": 41, "magnetic_order": "ferromagnetic", "kind_of_order_is_decided_in_this_method": false}, "notes_on_the_results": {"notes": ["The plasma frequency is 0.48 eV in the ab plane and 0.61 along c, with a root mean square of 0.53.", "The resistivity times λ is 158 × 10⁻¹⁶ Ω m² in the ab plane and 139 along c, with a harmonic mean of 152.", "The mean plasma frequency is 0.53 eV for the majority spin and 0.01 eV for the minority spin, which add in squares. In these sums the two spins have 0.55 and 0.00 states per eV and atom. With one relaxation time, the current's spin polarisation is 100%, in favour of the majority spin.", "The remaining notes are on the crystal's structure and ground state.", "The ground state's moments on plutonium are the spins alone, without the orbital moments that spin–orbit coupling brings. The real moments on plutonium, and their order, may be quite different, or they may vanish.", "The magnetic order is undecided, since the lowest states are too close to rank with confidence.", "Spin–orbit coupling takes the ground state's density of states at the Fermi level from 0.56 to 0.71 per eV per atom. So large a change may come from a sharp peak, and is then unreliable."]}, "run_times": {"this_property": ["r²SCAN+rVV10 single point with band energies, 7 runs (16 atoms, 784 k-points, spin-polarised): from 8.7 min (bands at 189 k-points) to 14 min (bands at 32 k-points) on 32 vCPUs (Intel Xeon), summing to 76 min.", "BoltzTraP2, band interpolation and Boltzmann transport, 4 runs (16 atoms, 11 bands): from 3 s (32 irreducible k-points) to 3 s (417 irreducible k-points) on 4 vCPUs (Intel Xeon), summing to 12 s.", "Together these used 40 vCPU-hours."]}}